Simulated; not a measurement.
{"formula": "CoZn13", "space_group": "C2/m", "property": "surface energy and work function", "of": {"face": "(0 0 1)", "termination": "half a plane of Zn, with Zn at 0.32 Å and 2 Zn at 0.98 Å beneath it as cut"}, "method": {"name": "r²SCAN on a slab", "program": "dft", "known_error": "In our r²SCAN tests, work functions were 0.2 eV too low on average and up to 0.7 (37 faces of 16 crystals), and five elements' mean surface energies within 21% of measurement; compounds' are untested."}, "notes": ["The slab has no spin, so any moment that Co would take up at the face is left out.", "The surface stress is rough: in our test on one face of a metal, it went from 0.8 to 1.9 N/m with the mesh and the thickness.", "The cut leaves half of one plane on each side, and a face that ends in a whole plane can have very different values.", "The cut breaks 60.8 Zn–Zn (2.52 to 3.10 Å) and 2.5 Co–Zn (2.49 Å) bonds per nm², for the two new faces together.", "The slab is bare and stoichiometric. A learned potential (PET-OMat) chose its cut and starting positions, from which r²SCAN relaxed it. A reconstruction may have been missed, and no other thickness was tried."], "values": {"surface_energy_J_per_m2": 1.16, "work_function_eV": 4.22, "tensile_surface_stress_averaged_over_directions_N_per_m": 1.4, "outer_atoms_move_out_from_slab_middle_A": {"Zn": -0.1}}, "structure": {"cell": {"a": 10.587, "b": 7.459, "c": 4.985, "beta": 100.81}, "sites": [["Co", "2a", 0, 0, 0], ["Zn", "2c", 0, 0, 0.5], ["Zn", "4i", 0.2219, 0, 0.8695], ["Zn", "4i", 0.3867, 0, 0.5662], ["Zn", "8j", 0.0765, 0.2928, 0.8162], ["Zn", "8j", 0.1766, 0.1798, 0.2995]], "relaxed_in": "r²SCAN", "starting_structure": "a measured one from the Crystallography Open Database", "slab": {"atoms": 84, "thickness_A": 14.7, "surface_cell": {"a": 7.46, "b": 10.59, "gamma": 90.0}}}, "ground_state": {"method": "r²SCAN", "program": "dft", "energy_above_hull_meV_per_atom": 0, "magnetic_order": "none"}, "notes_on_the_results": {"notes": ["Another cut of this face gives 1.18 J/m², as the mean of its two sides.", "Another cut of this face gives 1.1 J/m², as the mean of its two sides."]}, "run_times": {"this_property": ["The learned potential PET-OMat, first guess at the structure, which DFT may not use (14 atoms): 9 s on 4 vCPUs (Intel Xeon).", "The learned potential PET-OMat, screening and relaxations of candidate slabs, 4 runs (at most 112 atoms): from 77 s (1 face) to 12 min (15 faces) on 16 vCPUs (AMD EPYC), summing to 18 min.", "r²SCAN relaxation in a fixed cell, 5 runs (cell with vacuum, 5 steps): from 40 s (42 atoms, 40 k-points) to 6.3 min (84 atoms, 18 k-points) on 16 vCPUs, summing to 13 min.", "r²SCAN single point, 10 runs: from 44 s (42 atoms, 81 k-points, cell with vacuum) to 7.2 min (84 atoms, 45 k-points, cell with vacuum) on 16 vCPUs, summing to 23 min.", "Together these used 14 vCPU-hours.", "These runs were for 5 cuts of its faces together."]}}